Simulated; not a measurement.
{"formula": "TiTaSi2Sb2", "space_group": "P4mm", "property": "optical response and colour of a metal", "method": {"name": "r²SCAN", "program": "dft", "known_error": "In our tests on 21 metals, its reflectance near 633 nm missed the measured one by 4 percentage points in the median, but by 19 to 28 in copper, TiN and AuAl₂, and in an earlier test by 38 in VN."}, "notes": ["The spectrum is that of independent particles, without local fields or spin–orbit coupling. The free electrons' damping isn't calculated, but taken as 0.1 eV. The transitions between bands are smeared by 0.1 eV, and their lifetimes, which would smooth peaks and dips, are left out.", "A reflectance is a flat surface's at normal incidence, and the colour is that of its mirror reflection in daylight. They and ε are means over polarisations. The film is free-standing and has that mean ε, and the sunlight is AM1.5G. The sphere is far smaller than the wavelength, and a value for a range is a mean over photon energy.", "The lowest plasmon is taken as the first energy at which ε₁ rises through zero with an ε₂ under 2, or under 5 if that zero is sharp. The strongest peak of energy loss can lie far higher. Over 8 eV ε₁ often grazes zero, so the plasmon can be many eV wide, and another zero could have counted. Its energy hasn't been tested against measurement."], "structure": {"cell": {"a": 3.63, "c": 8.2}, "sites": [["Ti", "1a", 0, 0, 0], ["Ta", "1b", 0.5, 0.5, 0.4784], ["Si", "2c", 0.5, 0, 0.2382], ["Sb", "1a", 0, 0, 0.6297], ["Sb", "1b", 0.5, 0.5, 0.8626]], "relaxed_in": "r²SCAN", "starting_structure": "a calculated one from the Open Quantum Materials Database"}, "values": {"unscreened_plasma_energy_of_free_electrons_eV": 3.14, "least_unscreened_plasma_energy_over_polarisations_eV": 1.99, "polarisation_of_plasmon_and_onset": "across c", "lowest_plasmon_eV": 18.7, "interband_onset_eV": null, "reflectance_percent": {"450 nm": 53, "550 nm": 52, "633 nm": 48, "650 nm": 48}, "permittivity_at_633_nm": {"ε1": 20, "ε2": 18}, "interband_ε2": {"0.5 eV": 27, "0.75 eV": 16, "1 eV": 20, "1.25 eV": 15, "1.5 eV": 15, "2 eV": 18, "3 eV": 24, "5 eV": 17}, "colour_CIELAB": {"L*": 77, "a*": -3, "b*": -2, "C*": 4}, "sunlight_absorbed_by_an_opaque_piece_percent": 50, "daylight_through_a_10_nm_film_percent": 17, "width_of_hyperbolic_range_eV": 0.0, "absorption_of_a_small_sphere_in_water_um2_per_um3": {"400 to 700 nm": 7.1, "700 to 1350 nm": 3.9}, "mean_interband_ε2_from_800_to_2500_nm": 17}, "ground_state": {"method": "r²SCAN", "program": "dft", "energy_above_hull_meV_per_atom": 46, "magnetic_order": "none"}, "notes_on_the_results": {"notes": ["The free electrons' plasma energy is 3.14 eV (3.6 across c and 2.0 along c). The plasmon is given for light polarised across c, where the crystal conducts best. That polarisation's ε₁ first rises through zero at 0.75 eV, but with an ε₂ of 19 that is too damped to count as a plasmon. The lowest zero that is sharp, or has little loss, is the plasmon at 18.70 eV.", "Up to 8 eV, the mean ε₂ of the transitions between bands has a local peak of 28 at 2.5 eV. For light polarised across c, the ε₂ of the transitions between bands is already over 1 at 0.3 eV, the lowest energy that is looked at, so no onset is given. A clear window, in which it stays under 1 just above the plasmon, is looked for only where the plasmon lies under 5 eV.", "At 633 nm, depending on the polarisation, it reflects 46% across c and 52% along c, a contrast of 6 points.", "The absorption of a small sphere of it in water has no strong, clear peak between 0.5 and 5 eV, but rises to 31 μm² per μm³ by 5 eV. The sphere's plasmon needs ε₁ near −3.5 and a small ε₂.", "From 3.71 eV to 4.16 eV, ε₁ is negative for one polarisation and positive for another, and that is the widest of several such stretches. But to count as hyperbolic it has to be larger in size than ε₂ in both, and no such range is 0.05 eV wide. Within that stretch it comes nearest at 4.04 eV, where ε is 2.0 + 19i across c and −0.87 + 17i along c."]}, "run_times": {"this_property": ["r²SCAN single point with independent-particle optics (6 atoms, 576 k-points, 75 bands, k·p interpolation between the k-points): 45 s on 4 vCPUs (AMD EPYC)."]}}